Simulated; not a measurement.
{"formula": "Pd2TaGa", "space_group": "P4/mmm", "property": "relaxed structure and formation energy", "method": {"name": "r²SCAN", "program": "dft", "known_error": "On alloys and other crystals with few anions or none in our tests, it missed measured formation enthalpies by 0.05 eV per atom and volumes by 1.5% on average. Its competing phases and elements may have used any of our builds. Put on one zero, their energies agreed within 0.13 meV per atom in nine of ten, but about one magnetic run in fifty ended in another state."}, "notes": ["A learned potential took the relaxation's first steps, and DFT finished it. No distortion of lower symmetry was looked for, except any that an order of spins or orbitals brings, so the crystal may be unstable against one.", "The values with spin–orbit coupling rest on a further run, with no atom moved. All the others leave it out.", "The hull is built from a list of measured and predicted phases of these elements, in the same method. Most of those were relaxed by a learned potential and then loosely by DFT, which in a few left the potential's cell as it was.", "In our tests the cohesive energies of 22 transition metals missed by 0.4 eV per atom on average, and a compound carries its elements' errors in proportion.", "The states at the Fermi level are averaged over about 0.1 eV."], "values": {"formation_energy_eV_per_atom": -0.426, "energy_above_hull_meV_per_atom": 92, "cohesive_energy_eV_per_atom": 5.17, "band_gap_eV": 0.0, "states_at_fermi_level_per_eV_per_atom": 0.56, "unenhanced_sommerfeld_coefficient_mJ_per_K2_per_mol_of_atoms": 1.32, "density_g_per_cm3": 12.66, "volume_Å3_per_atom": 15.2, "magnetic_order": "none", "formation_energy_with_spin_orbit_eV_per_atom": -0.423, "band_gap_with_spin_orbit_eV": 0.0, "states_at_fermi_level_with_spin_orbit_per_eV_per_atom": 0.56, "dimensions_of_bonding": 3, "is_polar": false, "nearest_neighbours_Å": {"Pd–Ga": 2.63, "Pd–Ta": 2.85}, "neighbours": {"Pd": "4 Ga at 2.63 Å, 4 Ta at 2.85 Å and 4 Pd at 2.88 Å [cuboctahedron]", "Ta": "8 Pd at 2.85 Å and 4 Ta at 2.88 Å [cuboctahedron]", "Ga": "8 Pd at 2.63 Å and 4 Ga at 2.88 Å [cuboctahedron]"}, "shortest_distances_of_other_pairs_Å": {"Ta–Ga": 3.66}, "lowest_mixture_of_other_formulas": [{"formula": "Pd2Ga", "space_group": "Pnma", "share_of_atoms": 0.45, "formation_energy_eV_per_atom": -0.645, "structure_is_from": "the Materials Project"}, {"formula": "TaPd2", "space_group": "Immm", "share_of_atoms": 0.3, "formation_energy_eV_per_atom": -0.456, "structure_is_from": "the Materials Project"}, {"formula": "Ta3Ga2", "space_group": "P4/mbm", "share_of_atoms": 0.25, "formation_energy_eV_per_atom": -0.364, "structure_is_from": "the Materials Project"}], "energy_above_that_mixture_meV_per_atom": 92}, "structure": {"cell": {"a": 2.883, "c": 7.318}, "sites": [["Pd", "2g", 0, 0, 0.2719], ["Ta", "1c", 0.5, 0.5, 0], ["Ga", "1d", 0.5, 0.5, 0.5]], "relaxed_in": "r²SCAN", "before_relaxation": {"source": "a calculated one from the Alexandria database", "space_group": "P4/mmm", "cell": {"a": 2.88, "c": 7.54}, "sites": [["Pd", "2g", 0, 0, 0.2668], ["Ta", "1c", 0.5, 0.5, 0], ["Ga", "1d", 0.5, 0.5, 0.5]]}}, "notes_on_the_results": {"notes": ["The formation energy is relative to fcc Pd (ferromagnetic in r²SCAN, unlike the real metal; the moments lower that metal by about 10 meV per Pd atom), bcc Ta and α-Ga.", "Another structure of this formula, one built by analogy with a form of Ni₂TaGa, in space group Fm-3m, lies 69 meV per atom above the crystal.", "No lower state came from starting with parallel or opposed spins."]}, "run_times": {"relaxation_and_ground_state": ["The learned potential PET-MAD, first guess at the structure, which DFT may not use (4 atoms): 12 s on 4 vCPUs (AMD EPYC).", "r²SCAN single point, 10 runs: from 6 s (4 atoms, 576 k-points, light settings) to 21 s (8 atoms, 288 k-points, spin-polarised, light settings) on 4 vCPUs (AMD EPYC), summing to 1.8 min.", "r²SCAN relaxation (4 atoms, 588 k-points, 5 steps): 12 s on 4 vCPUs (AMD EPYC).", "r²SCAN relaxation (4 atoms, 3,468 k-points, 7 steps): 16 s on 16 vCPUs (AMD EPYC).", "r²SCAN single point with band energies (4 atoms, 726 k-points, bands at 329 k-points): 9 s on 4 vCPUs (AMD EPYC).", "r²SCAN single point with density of states (4 atoms, 2,250 k-points): 17 s on 4 vCPUs (AMD EPYC).", "r²SCAN+SOC single point with density of states (4 atoms, 2,250 k-points): 18 s on 16 vCPUs (AMD EPYC).", "Together these used 19 vCPU-minutes."]}}